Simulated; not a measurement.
{"formula": "CaP", "space_group": "P-62m", "property": "surface energy and band edges", "of": {"face": "(1 0 -1 0)", "termination": "Ca, with 2 P at 0.16 Å, Ca at 0.32 Å and Ca2P2 at 2.36 Å beneath it as cut"}, "method": {"name": "r²SCAN on a slab, with HSE06 for the band edges that are marked so", "program": "dft", "known_error": "In our tests on ten faces, ionisation energies were on average 0.4 eV off in HSE06 and 0.8 in r²SCAN, and up to 1.1 and 1.7 too low (MgO), and seven faces' affinities 0.3 and 0.4 eV off on average, and up to 0.9 and 1.2; the surface energy is untested."}, "notes": ["Those differ slightly, which adds to the error of any difference between the runs, and can by itself fail a check.", "The band edges are the crystal's own, and leave out the face's states in the gap.", "The cut breaks 18.3 Ca–P (2.89 to 3.00 Å) bonds per nm², for the two new faces together.", "The slab is bare and stoichiometric. A learned potential (PET-OMat) chose its cut and starting positions, from which r²SCAN relaxed it, with its middle held. A reconstruction may have been missed."], "structure": {"cell": {"a": 7.638, "c": 5.724}, "sites": [["Ca", "3f", 0.3083, 0, 0], ["Ca", "3g", 0.6428, 0, 0.5], ["P", "2e", 0, 0, 0.3042], ["P", "4h", "1/3", "2/3", 0.2007]], "relaxed_in": "r²SCAN", "starting_structure": "a calculated one from the Materials Project", "slab": {"atoms": 36, "thickness_A": 19.8, "surface_cell": {"a": 5.72, "b": 7.64, "gamma": 90.0}}}, "values": {"surface_energy_J_per_m2": 1.11, "ionisation_energy_eV": 3.16, "electron_affinity_eV": 2.55, "ionisation_energy_hse06_eV": 3.37, "electron_affinity_hse06_eV": 2.37, "gap_at_face_eV": 0.29, "filled_surface_states_above_valence_top_eV": 0.32, "tensile_surface_stress_averaged_over_directions_N_per_m": -0.7, "outer_atoms_move_out_from_slab_middle_A": {"Ca": -0.2}}, "ground_state": {"method": "r²SCAN", "program": "dft", "energy_above_hull_meV_per_atom": 0, "magnetic_order": "none"}, "notes_on_the_results": {"notes": ["The remaining notes are on the crystal's structure and ground state.", "At its size, the gap in r²SCAN is typically 20 to 40% too narrow, by our tests, and can be under half the real one."]}, "run_times": {"this_property": ["The learned potential PET-OMat, first guess at the structure, which DFT may not use (12 atoms): 8 s on 4 vCPUs (AMD EPYC).", "The learned potential PET-OMat, screening and relaxations of candidate slabs, 3 runs (at most 128 atoms): from 33 s (1 face) to 2.8 min (12 faces) on 16 vCPUs (Intel Xeon), summing to 4.0 min.", "r²SCAN single point, 2 runs (60 atoms, cell with vacuum): 2.0 min (15 k-points) and 5.0 min (50 k-points) on 16 vCPUs (AMD EPYC).", "r²SCAN single point, 9 runs: from 13 s (12 atoms, 135 k-points) to 3.4 min (12 atoms, 720 k-points) on 4 vCPUs (AMD EPYC), summing to 8.0 min.", "r²SCAN single point, 11 runs: from 34 s (36 atoms, 20 k-points, cell with vacuum) to 6.9 min (120 atoms, 24 k-points, cell with vacuum) on 16 vCPUs (AMD EPYC), summing to 22 min.", "r²SCAN relaxation in a fixed cell, 2 runs (cell with vacuum): 61 s (24 atoms, 12 k-points, 6 steps) and 2.4 min (36 atoms, 8 k-points, 5 steps) on 4 vCPUs (Intel Xeon).", "r²SCAN relaxation in a fixed cell, 4 runs (cell with vacuum): from 36 s (36 atoms, 12 k-points, 5 steps) to 3.2 min (120 atoms, 6 k-points, 5 steps) on 16 vCPUs (AMD EPYC), summing to 6.5 min.", "r²SCAN single point with band energies, 3 runs (cell with vacuum): from 72 s (60 atoms, 15 k-points, bands at 18 k-points) to 5.3 min (120 atoms, 6 k-points, bands at 14 k-points) on 16 vCPUs (AMD EPYC), summing to 7.8 min.", "r²SCAN single point with band energies (12 atoms, 80 k-points, bands at 1 k-point): 12 s on 4 vCPUs (AMD EPYC).", "HSE06 single point with band energies (12 atoms, 80 k-points, bands at 2 k-points): 29 s on 16 vCPUs (AMD EPYC).", "HSE06 single point, 2 runs (cell with vacuum): 3.7 min (24 atoms, 9 k-points) and 10 min (36 atoms, 6 k-points) on 16 vCPUs (AMD EPYC).", "HSE06 single point (72 atoms, 4 k-points, cell with vacuum): 41 min on 32 vCPUs (AMD EPYC).", "Together these used 39 vCPU-hours.", "These runs were for 4 cuts of its faces together."]}}